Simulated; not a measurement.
{"formula": "BaGeF6", "space_group": "R-3m", "property": "point defect", "of": {"defect": "Al on Ge's site"}, "method": {"name": "HSE06 supercell at one k-point, with the atoms held where r²SCAN left them after a search in PBEsol, and corrected for its size", "program": "VASP 6.6.1, with our DFT code for the band gap and the permittivities, and pydefect 0.10.1 for the correction", "known_error": "Only two deep acceptors' levels were checked, which were 0.06 and 0.13 eV deeper than measured; it binds localised holes less deeply than our study in r²SCAN, by up to 2 eV in the widest gaps."}, "notes": ["Charges from +1 to −1 were calculated, in a supercell of 64 atoms whose images lie 9.7 Å apart. There, at one mean-value k-point, away from Γ, VASP relaxed eight defect structures with PBEsol, and then, with r²SCAN, the best at each charge that the defect held. A relaxation stops, often at its first step in the second functional, once it is predicted to gain under 4 meV more in the first or 8 meV in the second, and that gain is counted. One that runs out of steps may have up to 50 meV left. The size correction (after Kumagai and Oba) uses a static permittivity of 7.4 to 7.7 by axis.", "Only the nearest neighbours are listed, so longer bonds may be left out.", "The remaining notes are on the crystal's structure and ground state.", "The gap of a halide in r²SCAN is typically 25 to 35% too narrow, by our tests."], "caution": "Some of these results are doubtful; see the notes after them.", "structure": {"cell": {"a": 7.341, "c": 7.107}, "sites": [["Ba", "3a", 0, 0, 0], ["Ge", "3b", 0, 0, 0.5], ["F", "18h", 0.1137, 0.8863, 0.6515]], "relaxed_in": "r²SCAN", "starting_structure": "a measured one from the Crystallography Open Database"}, "values": {"host_band_gap_eV": 8.56, "stable_charges": [0, -1], "further_charges_may_be_stable": true, "transition_levels": [{"charges": "0/-1", "above_valence_band_eV": 1.46, "below_conduction_band_eV": 7.1}]}, "ground_state": {"method": "r²SCAN", "program": "our DFT code", "energy_above_hull_meV_per_atom": 0, "magnetic_order": "none"}, "notes_on_the_results": {"notes": ["VASP then ran HSE06 on two of the defect's structures and on the perfect cell, with the atoms held. Those are the states that were stable in r²SCAN or might become so, and the hybrid hasn't tested any other charge. The valence-band top is the perfect cell's highest level, moved by r²SCAN's step from its k-point to the true top, and the gap of 8.6 eV is HSE06's by our DFT code.", "As the Fermi level rises through the gap, the defect's charge goes from 0 to −1. (0/−1) lies 1.46 eV above the valence-band top and 7.10 eV below the conduction-band bottom. No positive state was found to be stable in the gap (but no starting structure put a second hole into the first one's distortion).", "Counting from the valence-band top, the study from r²SCAN's energies, in the same gap, has (0/−1) at 2.89 eV. That study's energy at a charge of 0 isn't plain r²SCAN's, whose self-interaction tends to spread a carrier. The trapped hole's energy is taken from its orbital, as calculated in the same structure without that carrier.", "At a charge of −1, it has 6 F at 1.81 Å, where Ge had 6 F at 1.80 Å. At a charge of 0, with one unpaired electron and 97% of the atoms' spin on two F, it has 6 F at 1.75 to 1.88 Å, where Ge had 6 F at 1.80 Å.", "With self-interaction taken out, the study in r²SCAN traps a hole 2.89 eV from the valence-band top, at a charge of 0. Methods can differ by half an eV or more on such a carrier, even on one structure.", "HSE06 often makes so wide a gap too narrow, by a few tenths of an eV or, in the widest, by over 2 eV, so levels may lie further from one edge or both than is given, and one just inside the true gap may be missed."]}, "run_times": {"this_property": ["Our DFT code, r²SCAN single point (8 atoms, 100 k-points): 8 s on 4 vCPUs (AMD EPYC).", "Our DFT code, HSE06 single point (8 atoms, 54 k-points): 12 s on 16 vCPUs (AMD EPYC).", "Our DFT code, r²SCAN single point with band energies (8 atoms, 160 k-points, bands at 4 k-points): 9 s on 4 vCPUs (AMD EPYC).", "Our DFT code, r²SCAN DFPT Γ-point phonons, permittivity and Born charges with their ground state (8 atoms, 100 k-points, further k-points of its own for the field's response): 12 s on 16 vCPUs (AMD EPYC).", "pydefect, finite-size charge corrections, 16 runs: 2 to 3 s each on 4 vCPUs (AMD EPYC), summing to 42 s.", "Its runs, timed or not, include those on the perfect crystal, and the semilocal search for the defect's structures."]}}